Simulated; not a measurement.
{"formula": "AgTaO3", "space_group": "R-3", "property": "electric field gradients and quadrupole couplings", "method": {"name": "r²SCAN", "program": "dft", "known_error": "In our tests on 74 crystals, 83 quadrupole couplings of various elements lay typically 10% from the measured ones, and within 25% four times in five, though small ones can be far off."}, "notes": ["The gradients are for atoms at rest. Vzz is the tensor's principal value of largest size. A coupling is the size of eQVzz/h, for the isotope's tabulated quadrupole moment Q (Stone, IAEA, INDC(NDS)-0833, 2021).", "Spin–orbit coupling is left out, which can move the gradients at and beside Ta. In our tests it moved some heavy elements' by next to nothing, and Bi's in Bi₂Se₃ by over half.", "The remaining notes are on the crystal's structure and ground state.", "r²SCAN puts Cu's and Ag's filled d levels too high, so such a compound's gap is typically 0.8 to 1.5 eV too narrow, and can close."], "structure": {"cell": {"a": 5.355, "c": 16.424}, "sites": [["Ag", "6c", 0, 0, 0.1397], ["Ta", "6c", 0, 0, 0.3454], ["O", "18f", 0.0099, 0.3972, 0.9323]], "relaxed_in": "r²SCAN", "starting_structure": "a calculated one from the Open Quantum Materials Database"}, "values": {"sites": {"Ag": {"Vzz_1e21_V_per_m2": -0.134, "asymmetry": 0.0}, "Ta": {"Vzz_1e21_V_per_m2": 7.87, "asymmetry": 0.0, "isotope": "181Ta", "quadrupole_coupling_size_MHz": 603, "highest_NQR_line_MHz": 129}, "O": {"Vzz_1e21_V_per_m2": 1.65, "asymmetry": 0.53, "Vzz_axis": "at 70° to its shortest bond (to Ta)", "isotope": "17O", "quadrupole_coupling_size_MHz": 1.02, "highest_NQR_line_MHz": 0.292}}}, "ground_state": {"method": "r²SCAN", "program": "dft", "energy_above_hull_meV_per_atom": 23, "magnetic_order": "none"}, "notes_on_the_results": {"notes": ["By Löwdin's projections, O's p orbital along the axis of Vzz holds 1.64 electrons, and the two across it 1.67 each on average. These counts move charge from anions to cations, so they compare only between sites with like neighbours, and to about 0.03 electron. In our tests an imbalance of under 0.2 electron followed the gradient poorly.", "The remaining notes are on the crystal's structure and ground state.", "The crystal lies 23 meV per atom above another structure of this formula, one from the Materials Project in space group R-3c."]}, "run_times": {"this_property": ["r²SCAN single point with electric field gradients (10 atoms, 320 k-points): 12 s on 4 vCPUs (Intel Xeon).", "r²SCAN single point (10 atoms, 320 k-points): 15 s on 4 vCPUs (Intel Xeon).", "Together these used 1.8 vCPU-minutes."]}}